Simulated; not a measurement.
{"material": "amorphous Si₅₅B₂₃Al₂₂ oxynitride with 50% N", "nominal_atomic_percent": {"Al": 9.09, "B": 9.5, "N": 29.34, "O": 29.34, "Si": 22.73}, "how_its_cells_were_made": "The learned potential PET-MAD-S 1.6 cooled 6 melts of about 100 atoms (starting temperature 3900 to 4300 K) at 110 to 120 K/ps, with its pressure corrected to DFT's, to 45% of their starting temperature, and then to 300 K in a few ps. VASP, in r²SCAN+rVV10 without spin, then relaxed each glass's atoms and volume at 0 K. Springs kept the hot anions from pairing. So fast a quench leaves more disorder than a real glass has, and the composition may really crystallise or unmix.", "cell": "Number 3 of 6. One cell's values scatter about the glass's.", "atoms_in_the_cell": {"Al": 9, "B": 10, "N": 29, "O": 29, "Si": 22}, "structure": {"method": "A learned potential's quench, last relaxed in r²SCAN+rVV10 by our DFT code.", "cubic_cell_side_angstrom": 10.574, "positions_angstrom": {"Al": [[4.91, 1.14, 3.48], [2.29, 4.96, 8.21], [5.23, 9.31, 6.15], [5.13, 8.71, 9.44], [0.92, 3.36, 4.89], [1.59, 7.7, 5.19], [8.63, 7.15, 4.24], [8.97, 5.06, 1.72], [7.39, 8.15, 1.16]], "B": [[5.34, 6.38, 10.54], [3.31, 5.41, 1.6], [9.09, 3.95, 9.81], [0.06, 4.8, 6.62], [0.37, 5.57, 10.03], [3.48, 4.54, 10.48], [9.52, 9.18, 5.12], [2.86, 7.52, 7.84], [9.88, 3.03, 2.97], [2.91, 9.33, 7.44]], "N": [[6.98, 9.71, 2.07], [1.18, 3.92, 7.06], [4.29, 5.59, 0.58], [5.84, 7.72, 0.23], [8.55, 2.77, 9.22], [3.62, 10.23, 6.59], [7.1, 1.15, 7.39], [3.31, 6.26, 7.43], [7.02, 3.16, 5.49], [5.57, 4.76, 7.15], [8.66, 6.85, 2.34], [8.17, 4.39, 0.28], [10.21, 7.89, 5.43], [3.49, 8.6, 8.55], [8.55, 10.56, 8.96], [10.48, 2.18, 3.85], [9.91, 4.26, 5.5], [4.77, 0.65, 1.72], [4.69, 2.18, 5.94], [6.09, 0.08, 4.86], [8.52, 3.67, 3.1], [2.49, 4.33, 0.98], [7.22, 1.81, 1.06], [1.57, 1.58, 5.69], [4.44, 5.05, 5.02], [9.1, 8.54, 0.32], [1.76, 8.26, 7.03], [8.3, 8.96, 4.43], [3.58, 4.08, 9.16]], "O": [[3.39, 0.75, 4.11], [0.86, 2.25, 10.54], [3.21, 6.01, 2.78], [1.87, 6.04, 5.0], [5.16, 7.58, 5.97], [2.58, 9.67, 1.62], [5.84, 5.79, 9.41], [2.28, 1.77, 1.96], [0.48, 10.24, 9.84], [10.53, 6.04, 7.22], [10.04, 10.4, 5.5], [5.94, 3.15, 9.55], [2.27, 3.79, 3.91], [9.93, 1.8, 7.2], [6.1, 9.22, 7.85], [0.71, 10.35, 3.32], [1.74, 1.4, 8.26], [0.64, 8.02, 2.19], [1.46, 6.03, 9.43], [2.96, 0.64, 10.27], [7.79, 5.75, 4.84], [0.04, 3.66, 1.95], [9.87, 8.37, 8.32], [2.45, 8.59, 4.04], [5.87, 2.6, 3.23], [10.29, 4.5, 9.48], [6.04, 10.4, 9.98], [8.04, 1.08, 3.52], [10.38, 6.06, 0.66]], "Si": [[0.4, 0.78, 4.54], [4.67, 6.09, 6.43], [2.97, 5.21, 4.18], [6.26, 0.34, 1.05], [1.49, 3.02, 1.28], [3.18, 0.56, 1.31], [9.94, 7.53, 1.36], [7.38, 10.16, 3.68], [1.65, 9.15, 2.79], [6.37, 1.57, 5.9], [7.3, 2.99, 10.39], [7.37, 2.35, 2.72], [0.91, 2.22, 7.18], [3.3, 1.07, 5.68], [5.36, 3.8, 5.76], [9.67, 9.43, 9.57], [0.07, 7.66, 7.13], [5.23, 4.41, 8.77], [6.93, 10.45, 8.51], [8.66, 1.53, 8.13], [8.3, 4.21, 4.91], [1.47, 0.96, 9.77]]}}, "density": {"method": "The volume that VASP's r²SCAN+rVV10 gave after the learned potential's quench.", "known_error": "It was 4% from the measured density (root mean square) in 45 oxide glasses and dense films.", "g_per_cm3": 2.58}, "thermal_conductivity": {"method": "Calculated by the harmonic theory of Allen and Feldman, in r²SCAN+rVV10 without spin, by our plane-wave PAW DFT code. That relaxed the cell's atoms again at its volume, to 0.003 eV/Å, and found its force constants by perturbation theory, at 500 eV and Γ. They were interpolated to 4×4×4 wavevectors, with the long-ranged forces of the Born charges. A mode's diffusivity sums its couplings to the others by the heat flux, and we gave that sum's delta function a Gaussian's standard deviation of 1.8 meV, which is four spacings of the lower half of the modes. The modes have Bose–Einstein statistics, and the structure is frozen at every temperature. Anharmonicity, the long free paths of sound waves, any electrons' heat and a film's interfaces are left out.", "known_error": "It usually reads low, and it failed its check on films. For about 55 bulk oxide glasses at room temperature, it gave a median 0.8 of the measured value, and 0.65 to 1.1 for eight in ten. About a quarter of those were measured as diffusivities, which we multiplied by our own heat capacities. For 19 oxide and nitride films the median was 0.8 too, but that range was 0.5 to 1.6, and it predicted the changes between one laboratory's films no better than assuming none. In–Zn and In–Ga–Zn oxides read 0.45 to 0.75, and no oxide of Hf or Zr could be checked. Other temperatures are nearly unchecked, and the cold values can be much lower still, as Si₃N₄'s was at 100 K.", "at_300_k_w_per_m_k": 1.07, "along_x_y_and_z_at_300_k_w_per_m_k": [0.973, 1.22, 1.02], "by_temperature_w_per_m_k": {"100 K": 0.441, "150 K": 0.672, "200 K": 0.845, "250 K": 0.974, "300 K": 1.07, "400 K": 1.2, "500 K": 1.29, "600 K": 1.34}}, "dielectric_response": {"method": "Perturbation theory in r²SCAN+rVV10 by our DFT code, on a shifted 2×2×2 mesh, with the ions' part from the harmonic modes at Γ. One soft mode can dominate that part in a cell.", "known_error": "These weren't themselves checked against measurements. In 356 oxide cells both constants were a median 2% above those of a method in VASP, whose static constant erred by about 25% against measured oxides. That one was 1.6 to 1.8 times too high for five of nine films with much La or Zr, and only 0.4 to 0.6 of the four highest measured constants, those of Nb₂O₅, SrTa₂O₆, LaLuO₃ and a bismuth borate.", "electronic_dielectric_constant": 3.05, "static_dielectric_constant": 6.11, "mean_born_charges_e": {"Al": 2.68, "B": 2.04, "N": -2.18, "O": -1.82, "Si": 3.25}}, "run_times": ["r²SCAN+rVV10 relaxation, perturbation theory with a field and Allen–Feldman sums in our DFT code (99 atoms): 313 s on 16 vCPUs (AMD EPYC)."]}